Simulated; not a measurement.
{"formula": "MoS2", "space_group": "R3m", "property": "a dopant's or impurity's charge states, levels and formation energy", "of": {"defect": "interstitial Fe"}, "series": ["Guests between the atoms in MoS2 (R3m)", "Fe between the atoms in different crystals"], "results": {"r²SCAN+rVV10": {"method": {"name": "r²SCAN+rVV10 supercell at one k-point, searched from several starting structures in PBEsol, corrected for its size, and set against HSE06's band edges, with the energies of the states that are stable or nearly so from a larger supercell of 96 atoms at four k-points", "program": "VASP 6.6.1 for the supercells and the alignment of the band edges, and our DFT code for the host's permittivities, gap in HSE06 and competing phases, with our own scripts for the search, the relaxations and the size correction", "known_error": "As it's run here, against 10 measured levels of interstitials (all in Si or Ge), this method was 0.08 eV off on average, or 7% of the gap (18% at worst), where guessing mid-gap is 27% off. Any that it didn't find in the gap (2) count as at its edge. That passed our mark. The tests of the method as it's run here weren't blind: the calculation, and our rules for which values count, were refined after results on those cases had been seen, though nothing was fitted to them. Formation energies were checked only for 8 interstitial 3d metals in Si, and were 0.43 eV (16%) from measured ones on average, and mostly too low.", "formation_energies": "They are VASP's, all lowered by 0.04 eV, which is our DFT code's difference from it on single points at a charge of +1, each with its own elements. That is because VASP's PAW files here are lighter."}, "values": {"host_band_gap_in_HSE06_eV": 1.43, "stable_charges": [2, 1, 0, -1, -2], "further_charges_may_be_stable": true, "transition_levels": [{"charges": "+2/+1", "above_valence_band_eV": 0.03, "below_conduction_band_eV": 1.4}, {"charges": "+1/0", "above_valence_band_eV": 1.11, "below_conduction_band_eV": 0.32}, {"charges": "0/-1", "above_valence_band_eV": 1.28, "below_conduction_band_eV": 0.15}, {"charges": "-1/-2", "above_valence_band_eV": 1.4, "below_conduction_band_eV": 0.03}], "formation_energy_with_fermi_level_at_valence_band_top_eV": {"+2": 0.59, "+1": 0.62, "0": 1.72, "-1": 3.0, "-2": 4.4}, "formation_energy_with_fermi_level_in_mid_gap_eV": 1.33, "growth_for_these_energies": {"favours_the_defect": "most", "chemical_potentials_from_elements_at_0_K_eV": {"Fe": 0.0}, "in_equilibrium_with": ["elemental Fe"]}, "unpaired_electrons": {"+2": 4, "+1": 3, "0": 2, "-1": 1, "-2": 0}, "capture_of_a_carrier": {"check_of_the_relaxation_energy": {"method": "r²SCAN+rVV10 in VASP, on its own structures, corrected for each cell's size", "in_the_first_supercell_at_one_k_point_eV": 0.49, "in_96_atoms_with_four_k_points_eV": 0.44}, "charge_before": 0, "captures": "hole", "zero_phonon_line_eV": 1.11, "relaxation_energy_eV": 0.49, "mean_phonon_energy_meV": null, "huang_rhys_factor": null, "classical_barrier_to_nonradiative_capture_eV": null, "emission_peak_if_radiative_eV": 0.62, "emission_width_at_300_K_eV": null}}, "bader_charges": {"method": "Bader's partition of r²SCAN+rVV10's density in our DFT code, on VASP's structures and spins, in units of e. They are usually much smaller than formal charges.", "by_the_cell's_charge": {"+2": {"guest": 1.14, "nearest_neighbours": [{"element": "S", "count": 6, "mean_charge": -0.76, "in_the_perfect_crystal": -0.66}]}, "+1": {"guest": 0.92, "nearest_neighbours": [{"element": "S", "count": 6, "mean_charge": -0.75, "in_the_perfect_crystal": -0.66}]}, "0": {"guest": 0.72, "nearest_neighbours": [{"element": "S", "count": 4, "mean_charge": -0.77, "in_the_perfect_crystal": -0.66}]}, "−1": {"guest": 0.62, "nearest_neighbours": [{"element": "S", "count": 4, "mean_charge": -0.77, "in_the_perfect_crystal": -0.66}]}, "−2": {"guest": 0.53, "nearest_neighbours": [{"element": "S", "count": 4, "mean_charge": -0.77, "in_the_perfect_crystal": -0.66}]}}}, "second_code": {"method": "Our DFT code repeated the stable states in r²SCAN+rVV10 as single points on VASP's structures and spins, with its own PAW files and its own energies of the elements. It then searched each for a lower electronic state, with the spin free and the atoms held. The structures, the band edges, any change in a larger supercell and any hydrogen-like estimate are taken from the first calculation, so those aren't checked.", "levels_above_valence_band": {"(+2/+1)": {"VASP_eV": 0.03, "dft_eV": 0.05, "difference_as_percent_of_the_gap": 1.8}, "(+1/0)": {"VASP_eV": 1.11, "dft_eV": 1.12, "difference_as_percent_of_the_gap": 0.7}, "(0/−1)": {"VASP_eV": 1.28, "dft_eV": 1.28, "difference_as_percent_of_the_gap": 0.4}, "(−1/−2)": {"VASP_eV": 1.4, "dft_eV": 1.39, "difference_as_percent_of_the_gap": -0.7}}, "formation_energy_from_the_elements_in_mid_gap": {"VASP_eV": 1.37, "dft_eV": 1.33, "difference_as_percent": -2.9}, "search_by_charge": {"+2": "It found no state more than 0.05 eV lower.", "+1": "It found no state more than 0.05 eV lower.", "0": "It found no state more than 0.05 eV lower.", "−1": "It found no state more than 0.05 eV lower.", "−2": "It found no state more than 0.05 eV lower."}}, "g0w0": {"method": "Our DFT code ran G₀W₀ from r²SCAN, without spin–orbit coupling, on the host's own cell, with a k-mesh of 9×9×4, and on the defect's closed shells, with the supercell's 48 sites and one k-point. A closed shell's quasiparticle gives the level with the atoms held, and our own code corrects that for the cell's size, taking its charge as a point. It also adds the change that treating the layers as dielectric slabs makes to r²SCAN+rVV10's level in that cell. VASP's energy of the relaxation that follows is added where an electron leaves, and subtracted where one arrives. A level that takes several electrons at once is the mean of its steps. These levels weren't converged in the cell's size or checked against measurements, and a d or f level can depend strongly on the functional from which G₀W₀ starts.", "host's_gap_eV": 1.37, "levels": {"(−1/−2)": {"r²SCAN+rVV10's_level_as_percent_of_HSE06's_gap": 98, "G₀W₀'s_level_above_its_valence_band_eV": 1.44, "as_percent_of_its_gap": 105, "steps": [{"from_charge": -2, "to_charge": -1, "G₀W₀'s_level_with_the_atoms_held_eV": 1.34, "r²SCAN+rVV10's_relaxation_energy_eV": 0.12, "change_in_a_larger_supercell_eV": -0.02}]}}}}, "HSE06": {"method": {"name": "HSE06 supercell at one k-point, with the atoms relaxed from where r²SCAN+rVV10 left them after a search in PBEsol, and corrected for its size, with r²SCAN+rVV10's changes of energy in a larger supercell of 96 atoms at four k-points", "program": "Our DFT code, after the semilocal runs in VASP 6.6.1, with our own scripts for the search, the relaxations and the size correction", "known_error": "As it's run here, against 9 measured levels of interstitials (all in Si or Ge), this method was 0.13 eV off on average, or 12% of the gap (28% at worst), where guessing mid-gap is 26% off. Any that it didn't find in the gap (2) count as at its edge. That missed our pass mark, since it lacked over a fifth of the levels. It gave no value for 1 more. The tests of the method as it's run here weren't blind: the calculation, and our rules for which values count, were refined after results on those cases had been seen, though nothing was fitted to them."}, "values": {"host_band_gap_eV": 1.3, "stable_charges": [2, 1, 0], "further_charges_may_be_stable": true, "transition_levels": [{"charges": "+2/+1", "above_valence_band_eV": 0.31, "below_conduction_band_eV": 0.99}, {"charges": "+1/0", "above_valence_band_eV": null, "below_conduction_band_eV": null}], "capture_of_a_carrier": {"check_of_the_relaxation_energy": {"method": "r²SCAN+rVV10 in VASP, on its own structures, corrected for each cell's size", "in_the_first_supercell_at_one_k_point_eV": 0.02, "in_96_atoms_with_four_k_points_eV": 0.02}, "charge_before": 2, "captures": "electron", "zero_phonon_line_eV": 0.99, "relaxation_energy_eV": 0.02, "mean_phonon_energy_meV": null, "huang_rhys_factor": null, "classical_barrier_to_nonradiative_capture_eV": null, "emission_peak_if_radiative_eV": 0.97, "emission_width_at_300_K_eV": 0.08}}}, "DD-RSH-CAM": {"method": {"name": "DD-RSH-CAM supercell at one k-point, with the atoms relaxed from where r²SCAN+rVV10 left them after a search in PBEsol, and corrected for its size, with r²SCAN+rVV10's changes of energy in a larger supercell of 96 atoms at four k-points", "program": "Our DFT code, after the semilocal runs in VASP 6.6.1, with our own scripts for the search, the relaxations and the size correction", "known_error": "As it's run here, against 9 measured levels of interstitials (all in Si or Ge), this method was 0.23 eV off on average, or 20% of the gap (54% at worst), and mostly too high, where guessing mid-gap is 26% off. Any that it didn't find in the gap (2) count as at its edge. That missed our pass mark, since it lacked over a fifth of the levels. It gave no value for 1 more. The tests of the method as it's run here weren't blind: the calculation, and our rules for which values count, were refined after results on those cases had been seen, though nothing was fitted to them."}, "values": {"host_band_gap_eV": 1.32, "stable_charges": [2, 1, 0], "further_charges_may_be_stable": true, "transition_levels": [{"charges": "+2/+1", "above_valence_band_eV": 0.79, "below_conduction_band_eV": 0.54, "doubt": "One of its states may have a widely spread carrier, so it is less sure"}, {"charges": "+1/0", "above_valence_band_eV": null, "below_conduction_band_eV": null}]}}}, "agreement": "The functionals r²SCAN+rVV10, HSE06 and DD-RSH-CAM agree that this defect can turn positive (a donor level), but not on whether it can also turn negative (an acceptor level): in r²SCAN+rVV10 it is stable at a charge of +2, +1, 0, −1 and −2; in HSE06 and DD-RSH-CAM at +2, +1 and 0. A level counts here however deep it is, and needn't dope the crystal. Further charges may be stable in each. The one level that can be compared is (+2/+1): r²SCAN+rVV10, HSE06 and DD-RSH-CAM put it 2%, 24% and 60% of the way up their gaps, and differ by 58% of the gap. Levels that aren't settled in HSE06 and DD-RSH-CAM are left out of this comparison, and may differ more. These results aren't independent: the hybrids start from r²SCAN+rVV10's structures and spins, or from each other's, and try no other charge, and r²SCAN+rVV10 takes HSE06's band edges.", "formation_energy_from_the_elements_in_mid_gap": {"about": "The guest comes from its element at 0 K, and any atom that it replaces returns to its own, so no compound limits their chemical potentials. The Fermi level is in the middle of HSE06's gap, and each method has its own lowest charge there. The elements have r²SCAN's structures and magnetic orders in each method, but for weak moments and moves worth under 0.05 eV, and any change that r²SCAN found in a larger supercell is added in each. Unless it's noted otherwise, the r²SCAN and rev-vdW-DF2 values are VASP's, shifted by our DFT code's difference from it on single points in r²SCAN. The HSE06 value comes from the same code and supercells as its levels, with no dispersion forces. The rev-vdW-DF2 value comes from single points in VASP on r²SCAN's structures and spins, at each charge within 0.5 eV of the lowest in r²SCAN. HSE06's and rev-vdW-DF2's formation energies haven't been checked against measurements.", "r²SCAN+rVV10": {"program": "VASP, shifted towards our DFT code", "charge": 1, "energy_eV": 1.33}, "HSE06": {"no_value": "It isn't settled in this method."}, "rev-vdW-DF2": {"program": "VASP, shifted towards our DFT code", "charge": 1, "energy_eV": 1.63}, "agreement": {"on_the_sign": "they agree", "spread_eV": 0.3, "spread_as_percent_of_the_mean_size": 20}}, "explaining_quantities": {"about": "These are for the first supercell, and the charges that came out stable, except those whose energy is only an estimate. Each functional relaxes from the last one's structure, and stops once it's predicted to gain under 8 meV more (16 in r²SCAN, after its first step), so distances may be a few hundredths of an Å off its own minimum, or still the last one's. One k-point can split bonds that should be equal, by as much as 6% for a soft centre in a narrow gap, and so a splitting of that size doesn't show a real distortion. A guest's move off its site may be false too. Orbitals are Kohn–Sham ones at the supercell's one k-point, which misses the band edges, and count from that functional's own valence-band top with no correction for the cell's charge, so they aren't transition levels. The nearest atoms needn't all be bonded.", "host_band_edges_on_r²SCAN+rVV10's_structure_with_the_mean_potentials_aligned": {"r²SCAN+rVV10": {"valence_band_top_eV": 0.0, "conduction_band_bottom_eV": 1.03}, "HSE06": {"valence_band_top_eV": -0.29, "conduction_band_bottom_eV": 1.14}}, "host_static_permittivity_in_r²SCAN_principal_values": [5.9, 14.9, 14.9], "r²SCAN+rVV10": {"moments_and_shares": "within VASP's atomic spheres", "by_charge": {"+2": {"nearest_atoms_Å": {"S": [2.32, 2.34, 2.37, 2.46, 2.49, 2.5]}, "largest_move_of_a_host_atom_Å": 0.05, "the_cell's_moment_μB": 4, "moment_on_the_guest_μB": 3.28, "highest_filled_orbital": {"eV": -0.55, "percent_on_the_guest": 2}, "lowest_empty_orbital": {"eV": 0.2, "percent_on_the_guest": 74}}, "+1": {"nearest_atoms_Å": {"S": [2.29, 2.29, 2.33, 2.47, 2.51, 2.51]}, "largest_move_of_a_host_atom_Å": 0.03, "the_cell's_moment_μB": 3, "moment_on_the_guest_μB": 2.7, "highest_filled_orbital": {"eV": 0.11, "percent_on_the_guest": 76}, "lowest_empty_orbital": {"eV": 0.97, "percent_on_the_guest": 5}}, "0": {"nearest_atoms_Å": {"S": [2.09, 2.15, 2.15, 2.17]}, "largest_move_of_a_host_atom_Å": 0.09, "the_cell's_moment_μB": 2, "moment_on_the_guest_μB": 1.91, "highest_filled_orbital": {"eV": 0.29, "percent_on_the_guest": 50}, "lowest_empty_orbital": {"eV": 0.88, "percent_on_the_guest": 22}}, "-1": {"nearest_atoms_Å": {"S": [2.09, 2.09, 2.09, 2.11]}, "largest_move_of_a_host_atom_Å": 0.06, "the_cell's_moment_μB": 1, "moment_on_the_guest_μB": 1.23, "highest_filled_orbital": {"eV": 0.56, "percent_on_the_guest": 43}, "lowest_empty_orbital": {"eV": 0.88, "percent_on_the_guest": 26}}, "-2": {"no_atom_moved_in_this_functional": true, "nearest_atoms_Å": {"S": [2.07, 2.08, 2.08, 2.08], "Mo": [2.55]}, "largest_move_of_a_host_atom_Å": 0.11, "the_cell's_moment_μB": 0, "highest_filled_orbital": {"eV": 0.51, "percent_on_the_guest": 36}, "lowest_empty_orbital": {"eV": 1.19, "percent_on_the_guest": 4}}}}, "HSE06": {"moments_and_shares": "Hirshfeld's and Voronoi's, in our DFT code", "by_charge": {"+2": {"nearest_atoms_Å": {"S": [2.36, 2.38, 2.4, 2.47, 2.5, 2.51]}, "largest_move_of_a_host_atom_Å": 0.05, "the_cell's_moment_μB": 4, "moment_on_the_guest_μB": 3.44, "highest_filled_orbital": {"eV": -0.63, "percent_on_the_guest": 1}, "lowest_empty_orbital": {"eV": 1.25, "percent_on_the_guest": 36}}, "+1": {"nearest_atoms_Å": {"S": [2.33, 2.32, 2.36, 2.49, 2.52, 2.52]}, "largest_move_of_a_host_atom_Å": 0.04, "the_cell's_moment_μB": 3, "moment_on_the_guest_μB": 2.74, "highest_filled_orbital": {"eV": -0.11, "percent_on_the_guest": 71}, "lowest_empty_orbital": {"eV": 1.46, "percent_on_the_guest": 3}}}}, "DD-RSH-CAM": {"moments_and_shares": "Hirshfeld's and Voronoi's, in our DFT code", "by_charge": {"+2": {"nearest_atoms_Å": {"S": [2.4, 2.42, 2.44, 2.47, 2.49, 2.51]}, "largest_move_of_a_host_atom_Å": 0.06, "the_cell's_moment_μB": 4, "moment_on_the_guest_μB": 3.61, "highest_filled_orbital": {"eV": -0.62, "percent_on_the_guest": 0}, "lowest_empty_orbital": {"eV": 1.36, "percent_on_the_guest": 6}}, "+1": {"nearest_atoms_Å": {"S": [2.39, 2.41, 2.42, 2.49, 2.51, 2.53]}, "largest_move_of_a_host_atom_Å": 0.08, "the_cell's_moment_μB": 3, "moment_on_the_guest_μB": 3.58, "highest_filled_orbital": {"eV": 0.81, "percent_on_the_guest": 3}, "lowest_empty_orbital": {"eV": 1.44, "percent_on_the_guest": 6}}}}}, "structure": {"host": {"relaxed_in": "r²SCAN+rVV10", "relaxed_by": "our DFT code", "cell": {"a": 3.175, "c": 18.585}, "sites": [["Mo", "3a", 0, 0, 0], ["S", "3a", 0, 0, 0.2497], ["S", "3a", 0, 0, 0.417]], "starting_structure": "a measured one from the Crystallography Open Database"}, "defect_in_r²SCAN+rVV10": {"supercell_vectors_Å": [[6.351, -3.667, -6.195], [0.0, 7.333, -6.195], [6.351, 3.667, 6.195]], "the_16_nearest_atoms_from_the_guest_by_charge_Å": {"+2": [["S", 1.62, -0.91, 1.4], ["S", -1.64, -0.91, 1.4], ["S", -0.01, 1.92, 1.39], ["S", -0.02, -1.78, -1.69], ["S", 1.56, 0.96, -1.69], ["S", -1.58, 0.95, -1.69], ["Mo", -0.01, 0.04, 2.95], ["Mo", 1.58, -0.88, -3.26], ["Mo", -1.6, -0.88, -3.26], ["Mo", -0.01, 1.88, -3.27], ["S", -0.01, -3.63, 1.38], ["S", 3.17, 1.87, 1.38], ["S", -3.2, 1.88, 1.39], ["S", 3.17, -1.8, -1.69], ["S", -3.19, -1.79, -1.69], ["S", -0.01, 3.7, -1.69]], "+1": [["S", -1.6, -0.9, 1.37], ["S", 1.6, -0.9, 1.37], ["S", 0.0, 1.88, 1.36], ["S", 0.0, -1.77, -1.72], ["S", -1.56, 0.94, -1.73], ["S", 1.57, 0.94, -1.73], ["Mo", 0.0, 0.03, 2.95], ["Mo", -1.59, -0.89, -3.3], ["Mo", 1.6, -0.89, -3.3], ["Mo", 0.0, 1.87, -3.3], ["S", 0.0, -3.63, 1.36], ["S", -3.17, 1.86, 1.35], ["S", 3.17, 1.86, 1.35], ["S", -3.17, -1.8, -1.72], ["S", 3.17, -1.8, -1.72], ["S", 0.0, 3.69, -1.72]], "0": [["S", 0.01, 0.07, 2.09], ["S", -1.65, -0.85, -1.08], ["S", 1.65, -0.85, -1.09], ["S", 0.01, 1.88, -1.08], ["Mo", 0.0, 0.06, -2.7], ["S", -1.57, -2.67, 2.02], ["S", 1.58, -2.67, 2.02], ["S", -3.16, 0.07, 2.02], ["S", 0.0, -3.59, -1.08], ["S", 3.16, 0.07, 2.02], ["S", -1.57, 2.8, 2.0], ["S", 1.58, 2.8, 2.0], ["S", -3.18, 1.9, -1.09], ["S", 3.19, 1.9, -1.09], ["Mo", 0.0, -1.79, 3.61], ["Mo", -1.6, 1.0, 3.6]], "-1": [["S", 0.0, 0.02, 2.09], ["S", 1.61, -0.9, -0.98], ["S", -1.61, -0.9, -0.98], ["S", 0.0, 1.86, -0.99], ["Mo", 0.0, 0.02, -2.64], ["S", -1.58, -2.72, 2.06], ["S", 1.58, -2.72, 2.06], ["S", 3.16, 0.03, 2.06], ["S", -3.16, 0.03, 2.06], ["S", 0.0, -3.64, -1.04], ["S", 1.58, 2.76, 2.06], ["S", -1.58, 2.77, 2.06], ["S", -3.18, 1.86, -1.03], ["S", 3.18, 1.86, -1.03], ["Mo", 0.0, -1.83, 3.63], ["Mo", -1.6, 0.95, 3.64]], "-2": [["S", 0.0, 0.0, 2.07], ["S", 1.62, -0.92, -0.9], ["S", -1.63, -0.93, -0.9], ["S", 0.0, 1.88, -0.9], ["Mo", 0.0, 0.01, -2.54], ["S", 3.16, 0.02, 2.08], ["S", -3.16, 0.01, 2.08], ["S", 1.57, -2.74, 2.09], ["S", 0.0, -3.65, -1.0], ["S", -1.58, -2.74, 2.09], ["S", -1.59, 2.75, 2.09], ["S", 1.59, 2.75, 2.09], ["S", -3.18, 1.85, -0.99], ["S", 3.18, 1.85, -0.99], ["Mo", 1.58, -2.75, -2.57], ["Mo", -1.58, -2.76, -2.57]]}}}, "notes": {"on all the methods": ["Charges from +4 to −2 were calculated, in a supercell of 48 atoms whose images lie 9.6 Å apart. There, at one mean-value k-point, away from Γ, VASP relaxed 115 defect structures with PBEsol, and then, with r²SCAN+rVV10, the best at each charge that the defect held. A relaxation stops, often at its first step in the second functional, once it is predicted to gain under 4 meV more in the first or 8 meV in the second (16 after its first step), and that gain is counted. One that runs out of steps may have up to 50 meV left. The size correction (after Kumagai and Oba) uses a static permittivity of 5.9 to 14.9 by axis. That correction takes the crystal as uniform, and served for the search's comparisons of sites, structures and spins in PBEsol and r²SCAN+rVV10, and for relaxation energies. For the formation energies and levels it was then replaced, in each functional and supercell, by a like correction for a Gaussian charge in a stack of dielectric slabs, one for each layer, with 0.7 Å of vacuum between them and the same overall permittivities. That includes a dipole across the nearest gap between layers, whose size was matched to the far atoms' potentials. None of the tests against measurements used the slabs. Of the structures in PBEsol, 60 began from random places, at charges of +2, +1, 0, −1 and −2, and one of these came to no usable end. Where PBEsol left other forms near the best there, the lowest few were relaxed in r²SCAN+rVV10 too. Last, six in PBEsol began from the best structure of a nearby charge. That stage found no clearly lower state that is counted.", "Only its likeliest places and some random ones were calculated, so a lower one may have been missed.", "A guest that takes a host atom's site, and leaves that atom between the others, can count as this defect too, but the search often misses such forms. The values aren't compared with those of the two as separate defects, which may cost less.", "Only the nearest neighbours are listed, so longer bonds may be left out.", "Every value leaves out spin–orbit coupling, which in r²SCAN+rVV10 narrows the host's gap by 0.03 eV (3%).", "The host was relaxed with its symmetry kept. On a coarser k-mesh that both codes took, VASP's gap with the supercell's PAW files differs from our DFT code's in HSE06 by +0.014 eV (+1.0%), and in DD-RSH-CAM by +0.005 eV (+0.4%).", "DD-RSH-CAM's share of exact exchange comes from the electronic permittivity in r²SCAN, and wasn't made self-consistent. Fitted to the screening in the random-phase approximation on r²SCAN's bands, its inverse range is 1.39 Å⁻¹.", "The search can still miss a lower structure. In 91 settled defects of a random sample, twelve further random starting structures at each charge that they held lowered the least energy at some Fermi level by over 0.1 eV in 11, in r²SCAN's first supercell. The median of those falls was 0.4 eV (17% of the gap), and the largest 1.9 eV. Counting unstable charges too, 27 of 424 states fell by over 0.1 eV. This record's values include no such further random structures.", "To scale any error here, 0.1 eV is 7% of this crystal's gap in HSE06. The tests and other runs of ours that the methods' notes cite mostly used earlier builds of the programs."], "on r²SCAN+rVV10": ["Aligned by the mean electrostatic potential, HSE06's valence-band top lies 0.29 eV below r²SCAN+rVV10's, and its conduction-band bottom 0.11 eV above r²SCAN+rVV10's, whose gap is 1.03 eV with the supercell's settings. Unless it is said below, a deep level stays put while those edges move, so its depth changes by that edge's shift.", "With r²SCAN+rVV10, VASP also relaxed the states that are stable or nearly so in a larger supercell, of 96 atoms whose images lie 12.7 Å apart, and corrected them likewise. That changed their energies by +0.03 eV at +2, +0.01 eV at +1, −0.01 eV at 0, +0.04 eV at −1 and +0.02 eV at −2. In that cell they and the perfect crystal were last relaxed with four k-points in place of one, which by itself changed their energies by up to 0.01 eV. The results include those changes, while the structures and the relaxation that follows a capture are the first cell's. Any other charge takes the change of the nearest one that was repeated. Counting from the valence-band top, the first cell alone gave (+2/+1) at 0.04 eV; (+1/0) at 1.13 eV; (0/−1) at 1.23 eV; (−1/−2) at 1.41 eV.", "At a charge of +2, with four unpaired electrons and 85% of the atoms' spin on one Fe, it has 6 S at 2.32 to 2.50 Å. At a charge of +1, with three unpaired electrons and 87% of the atoms' spin on one Fe, it has 6 S at 2.29 to 2.51 Å. At a charge of 0, with two unpaired electrons and 76% of the atoms' spin on one Fe, it has 4 S at 2.09 to 2.17 Å. At a charge of −1, with one unpaired electron and 68% of the atoms' spin on one Fe, it has 4 S at 2.10 Å. At a charge of −2, it has 4 S at 2.08 Å.", "At a charge of 0 the defect can capture a hole from the valence-band top, which frees 1.11 eV. The atoms then rearrange, by 13.9 amu^½ Å in mass-weighted distance, and give 0.49 eV to phonons, so the emission peaks at 0.62 eV. An atom moves by 1.5 Å or more, even to the nearest copy of the final structure. Any error in HSE06's gap passes into these energies. So this capture's relaxation probably includes a step from one well to another, which one pair of parabolas doesn't describe, and no phonon energy, Huang–Rhys factor, barrier or width is given. This isn't the light of a transition within Fe's own d or f shells, which wasn't calculated. In our tests of an earlier version of this method in GaN, emission peaks were 0.15 to 0.9 eV too low, or 4 to 26% of its gap.", "Each layer's mean position in its plane was held, since in a supercell one defect can make whole layers slide, as it couldn't in a large crystal. Where Fe has a partly filled d or f shell, its levels are less sure, since r²SCAN misplaces such a shell. At a charge of +3 a state with three unpaired electrons lay lowest in PBEsol, but had some of its charge in a band. So the one that was kept, with five unpaired electrons, may be an excited state, and that charge more stable than it seems. That near the valence-band top, and at so high a charge, (+2/+1) may not lie in the gap at all, given the error of the correction for the cell's size. That near the conduction-band bottom, and at so high a charge, (−1/−2) may not lie in the gap at all, given the error of the correction for the cell's size.", "With the Fermi level at the valence-band top, the formation energy is 1.70 eV at a charge of +3. By these runs that charge is never stable, and in a larger cell the defect may not keep it.", "No formation energy is given at a charge of +4, where the spin that lay lowest in PBEsol had some of its charge in a band, so that the one that was kept may be an excited state.", "The level (+2/+1) lies inside r²SCAN's own valence band, and would leave the gap if it moved with that edge to HSE06's. The level (−1/−2) lies inside r²SCAN's own conduction band, and would leave the gap if it moved with that edge to HSE06's. The charges 0 and −1 are stable by 0.08 eV at most, which is within this method's error, so they may not all be stable.", "The chemical potentials rest on energies at 0 K in r²SCAN+rVV10, by our DFT code, of the elements, the host and any competing phases, each relaxed within its symmetry and searched for lower magnetic states in small cells. Those phases were picked from lists of known and predicted crystals by earlier calculations and learned potentials' estimates, so one may have been missed. Unmeasured cells that seem to be only the host with a little of the guest weren't counted."], "on HSE06": ["Our DFT code then relaxed the perfect cell and nine of the defect's structures in HSE06, on the same lattice but without dispersion forces. The perfect cell's atoms moved by up to 0.02 Å, which gained 0.12 eV, and the defect's structures were given the same moves beforehand. The valence-band top and the gap of 1.30 eV are HSE06's by our DFT code for the crystal's own cell, whose atoms were relaxed likewise, but on a k-mesh and with its symmetry kept. That narrowed the gap by 0.13 eV.", "At each structure's end our DFT code searched for a lower electronic state, with the net spin free. The atoms were held in that search, so it can miss a state that is lower only once they have moved. At a charge of −2 the state that counts is that search's, with opposed moments and no net spin, and lies 0.41 eV below the state with no net spin from which the search began, which is part of its gain on relaxing.", "With r²SCAN+rVV10, VASP also relaxed the states that are stable or nearly so in a larger supercell, of 96 atoms whose images lie 12.7 Å apart, and corrected them likewise. That changed their energies by +0.03 eV at +2, +0.01 eV at +1, −0.01 eV at 0, +0.04 eV at −1 and +0.02 eV at −2. In that cell they and the perfect crystal were last relaxed with four k-points in place of one, which by itself changed their energies by up to 0.01 eV. HSE06 wasn't run in that cell, and its energies at those charges are given the same changes. Any other charge takes the change of the nearest one that was repeated.", "As the Fermi level rises through the gap, the defect's charge goes from +2 to +1, then 0. (+2/+1) lies 0.31 eV above the valence-band top and 0.99 eV below the conduction-band bottom. (+1/0) isn't settled: at a charge of 0, a further electron may well be held like the one before it, but this method can't show by how much. It isn't known whether the defect can turn negative.", "Counting from the valence-band top, the study from r²SCAN+rVV10's energies, in HSE06's gap of 1.43 eV on r²SCAN's structure, has (+2/+1) at 0.03 eV; (+1/0) at 1.11 eV; (0/−1) at 1.28 eV; (−1/−2) at 1.40 eV.", "At a charge of +2, with four unpaired electrons and 86% of the atoms' spin on one Fe, it has 6 S at 2.36 to 2.51 Å. At a charge of +1, with three unpaired electrons and 88% of the atoms' spin on one Fe, it has 6 S at 2.32 to 2.52 Å.", "At a charge of −2 it can rearrange, but the best such structure that was found misses being stable by 0.62 eV where it comes nearest: it has 4 S at 2.16 to 2.22 Å.", "In HSE06 some of the charge is in a band at a charge of +4 and +3, so those are left out.", "The defect's own relaxation in HSE06 gained 0.03 eV at +2, 0.02 eV at +1, 0.21 eV at 0, 0.22 eV at −1 and 0.43 eV at −2.", "At a charge of +2 the defect can capture an electron from the conduction-band bottom, which frees 0.99 eV. The atoms then move, by 0.6 amu^½ Å in mass-weighted distance, and give 0.02 eV to phonons, so the emission peaks at 0.97 eV. They relax too little within the cell for the phonons' energy to be told from noise, but by a classical estimate the band is 0.08 eV wide at half its height at 300 K. As it came, that energy is 36 meV, for a Huang–Rhys factor of 0.6, which is only for information. The two states' parabolas cross 10.9 eV up, which is the classical barrier to capture without light. Any error in HSE06's gap passes into these energies. This isn't the light of a transition within Fe's own d or f shells, which wasn't calculated. With so little relaxation the barrier can't be told from noise either. This hybrid's light, as it's calculated here, wasn't checked against measurement.", "Each layer's mean position in its plane was held, since in a supercell one defect can make whole layers slide, as it couldn't in a large crystal. Where Fe has a partly filled d or f shell, its levels are less sure, since its starting structures and spins come from semilocal functionals, and a hybrid too can misplace such a shell.", "These further numbers aren't settled. By HSE06's own states, at +4, +3, +2, +1, 0, −1 and −2, (+1/0) lies 0.04 eV inside the conduction band."], "on DD-RSH-CAM": ["Our DFT code then relaxed the perfect cell and nine of the defect's structures in DD-RSH-CAM, on the same lattice but without dispersion forces. The perfect cell's atoms moved by up to 0.02 Å, which gained 0.13 eV, and the defect's structures were given the same moves beforehand. The valence-band top and the gap of 1.32 eV are DD-RSH-CAM's by our DFT code for the crystal's own cell, whose atoms were relaxed likewise, but on a k-mesh and with its symmetry kept. That narrowed the gap by 0.13 eV. DD-RSH-CAM's share of exact exchange falls from 100% at short range to 8% at long range, which is the inverse of the crystal's electronic permittivity, and is half way between at 0.3 Å. Where a band edge is made of d levels whose shell isn't full, DD-RSH-CAM's gap can be far too wide: by 1 to 3 eV in the monoxides from MnO to NiO (Liu et al., 2020, J. Phys.: Condens. Matter 32, 015502). In our tests it is 0.7 eV too wide in TiO₂, whose shell is empty, and in LiCoO₂, whose cobalt has no moment, it is 6.5 eV where HSE06 gives 4.2.", "At each structure's end our DFT code searched for a lower electronic state, with the net spin free. The atoms were held in that search, so it can miss a state that is lower only once they have moved. At a charge of −2 that search didn't finish.", "With r²SCAN+rVV10, VASP also relaxed the states that are stable or nearly so in a larger supercell, of 96 atoms whose images lie 12.7 Å apart, and corrected them likewise. That changed their energies by +0.03 eV at +2, +0.01 eV at +1, −0.01 eV at 0, +0.04 eV at −1 and +0.02 eV at −2. In that cell they and the perfect crystal were last relaxed with four k-points in place of one, which by itself changed their energies by up to 0.01 eV. DD-RSH-CAM wasn't run in that cell, and its energies at those charges are given the same changes. Any other charge takes the change of the nearest one that was repeated.", "As the Fermi level rises through the gap, the defect's charge goes from +2 to +1, then 0. (+2/+1) lies 0.79 eV above the valence-band top and 0.54 eV below the conduction-band bottom. (+1/0) isn't settled: at a charge of 0, a further electron may well be held like the one before it, but this method can't show by how much. It isn't known whether the defect can turn negative.", "Counting from the valence-band top, the study from r²SCAN+rVV10's energies, in HSE06's gap of 1.4 eV, has (+2/+1) at 0.03 eV; (+1/0) at 1.11 eV; (0/−1) at 1.28 eV; (−1/−2) at 1.40 eV. That puts (+2/+1) 1.40 eV, (+1/0) 0.32 eV, (0/−1) 0.15 eV and (−1/−2) 0.03 eV below HSE06's conduction-band bottom.", "At a charge of +2, with four unpaired electrons and 90% of the atoms' spin on one Fe, it has 6 S at 2.40 to 2.51 Å. At a charge of +1, with three unpaired electrons and 72% of the atoms' spin on one Fe, it has 6 S at 2.39 to 2.53 Å.", "In DD-RSH-CAM some of the charge is in a band at a charge of +4 and +3, so those are left out.", "The defect's own relaxation in DD-RSH-CAM gained 0.08 eV at +2, 0.18 eV at +1, 0.38 eV at 0, 0.67 eV at −1 and 0.02 eV at −2. At a charge of +1 a carrier has a wide orbital, which in so small a cell gains up to 0.17 eV too much by exchange with itself, so it may be bound that much less.", "The following capture's numbers are only for information, and aren't settled, since a carrier has a wide orbital, which so small a cell confines. At a charge of +1 the defect can capture a hole from the valence-band top, which frees 0.79 eV. The atoms then move, by 0.7 amu^½ Å in mass-weighted distance, and give 0.05 eV to phonons, so the emission peaks at 0.74 eV. They relax too little within the cell for the phonons' energy to be told from noise, but by a classical estimate the band is 0.11 eV wide at half its height at 300 K. As it came, that energy is 35 meV, for a Huang–Rhys factor of 1.3, which is only for information. The two states' parabolas cross 3.0 eV up, which is the classical barrier to capture without light. Any error in DD-RSH-CAM's gap passes into these energies.", "Each layer's mean position in its plane was held, since in a supercell one defect can make whole layers slide, as it couldn't in a large crystal. Where Fe has a partly filled d or f shell, its levels are less sure, since its starting structures and spins come from semilocal functionals, and a hybrid too can misplace such a shell.", "These further numbers aren't settled. By DD-RSH-CAM's own states, at +4, +3, +2, +1, 0, −1 and −2, (+1/0) lies 0.37 eV inside the conduction band. The energy of so spread an electron depends on the cell. At its one k-point, the perfect crystal's lowest empty level lies 0.22 eV above the conduction-band bottom, and the electron gains up to 0.17 eV by exchange with itself."]}, "run_times": ["HSE06 single point, with a search for lower states, in our DFT code, 2 runs (48 to 49 atoms): 276 to 719 s each on 8 vCPUs (AMD EPYC, Intel Xeon).", "HSE06 relaxation, with a search for lower states, in our DFT code, 10 runs (48 to 49 atoms): 346 to 3,650 s each on 8 vCPUs (AMD EPYC, Intel Xeon).", "HSE06 band edges of the host in our DFT code, 2 runs (3 atoms): 21 to 24 s each on 16 vCPUs (Intel Xeon).", "HSE06 relaxation of the host's own cell in our DFT code (3 atoms): 12 s on 8 vCPUs (AMD EPYC).", "DD-RSH-CAM single point, with a search for lower states, in our DFT code, 2 runs (48 to 49 atoms): 1,774 to 2,020 s each on 8 vCPUs (AMD EPYC, Intel Xeon).", "DD-RSH-CAM relaxation, with a search for lower states, in our DFT code, 10 runs (48 to 49 atoms): 122 to 7,688 s each on 8 vCPUs (AMD EPYC, Intel Xeon).", "DD-RSH-CAM band edges of the host in our DFT code, 2 runs (3 atoms): 17 to 25 s each on 16 vCPUs (AMD EPYC, Intel Xeon).", "DD-RSH-CAM relaxation of the host's own cell in our DFT code (3 atoms): 15 s on 8 vCPUs (Intel Xeon).", "HSE06 single point of a reference in our DFT code (1 atoms): 43 s on 8 vCPUs (AMD EPYC).", "r²SCAN+rVV10 single point, with a search for lower states, in our DFT code, 6 runs (48 to 49 atoms): 51 to 338 s each on 8 vCPUs (AMD EPYC, Intel Xeon).", "r²SCAN+rVV10 single point of a reference in our DFT code (1 atoms): 4 s on 8 vCPUs (AMD EPYC).", "G₀W₀ of the host in our DFT code (3 atoms): 39 s on 16 vCPUs (Intel Xeon).", "G₀W₀ of a doped supercell in our DFT code (49 atoms): 96 s on 16 vCPUs (Intel Xeon)."]}